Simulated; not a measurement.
{"material": "amorphous SiO₂/largely crystalline HfO₂ with an oxide layer of 50% Lu and 50% Sc", "family": "dipole layers between amorphous silica and largely crystalline hafnia", "design": {"dopant": "Sc", "codopant": "Lu", "share": 50}, "added_cations_1e14_per_cm2": {"Lu": 3.63, "Sc": 3.63}, "method": "Learned potentials made this structure. NEP89 quenched the two films, and PET-MAD relaxed them, and then, with every mass set to 25 u, melted the middle of the stack at 5000 K, held it at 3200 K for 4.5 ps, cooled it to 1400 K in 9 ps and then to 100 K, and relaxed it. r²SCAN at 500 eV (PAW, Γ point, dipole correction) then relaxed it for up to 12 steps, towards 0.12 eV/Å. Atoms tagged 0 stayed where the potentials put them, and those tagged 2 moved as one body. The undoped stacks' and crystalline oxides' values were calculated beforehand in the DFT code, with the same PAW files. A threshold shift is the vacuum step of a blank, which is the same stack with a layer of HfO₂, less this stack's.", "check_against_measurements": "This method missed its check: for six elements, differences between mean shifts were 0.32 V off, where 0.25 was allowed and predicting no change gives 0.44. That supports a large change's direction, and not its size. The other quantities are unchecked. No measured shift was compared for Lu. Measured with Sc alone, in other stacks: −0.05 V for a whole film of its oxide, with fixed charge taken out (Adachi et al., ECS Transactions 11(4), 157, 2007).", "limits": "There is no silicon channel, gate metal or fixed charge, and the layer was put at the interface by hand. The potentials have no explicit long-range electrostatics. PET-MAD's energies favour large dipoles more than r²SCAN's do, so it probably exaggerates differences between layers. The slab's free faces can set its gap. The melt's height is fixed by an assumed volume for each oxide, which the added thickness mostly repeats.", "note": "This is one small glass. Its step scatters from glass to glass by 0.6 to 1.2 V, depending on the layer, so only the mean of many is a prediction. A state's shares are as the DFT code divides it among the atoms, and another division would give other shares.", "zero_of_the_shifts": "The blank only adds HfO₂ to HfO₂, which should shift nothing, yet its vacuum step lies 0.26 ± 0.05 V from that of the stack with no layer, for an unknown cause. So the zero of these shifts is unsure by about that much, and those from the blank were mostly more negative than the measured ones. This layer's mean shift is negative from the blank and positive from the stack with no layer, so the calculation doesn't show which way it moves a threshold.", "threshold_shift_of_all_cells_V": {"mean": -0.151, "standard_error": 0.079, "cells": 128, "mean_from_the_stack_with_no_layer": 0.113}, "r2SCAN": {"vacuum_step_hafnia_less_silica_eV": -1.324, "slab_gap_eV": 4.362, "highest_filled_state_shares": {"O": 0.94, "Si": 0.0, "Hf": 0.04, "Sc": 0.0, "Lu": 0.02}, "lowest_empty_state_shares": {"O": 0.4, "Si": 0.0, "Hf": 0.59, "Sc": 0.01, "Lu": 0.0}, "threshold_shift_V": -0.264, "largest_force_left_eV_per_angstrom": 0.102, "dopants": {"Lu": {"effective_coordination_number": 4.81, "oxygen_bond_angstrom": 2.189, "share_of_its_oxygens_on_Si": 0.33, "share_of_its_oxygens_on_Hf": 0.56}, "Sc": {"effective_coordination_number": 4.02, "oxygen_bond_angstrom": 2.043, "share_of_its_oxygens_on_Si": 0.47, "share_of_its_oxygens_on_Hf": 0.47}}, "Si_O_Si_bridges": 42, "oxygens_on_one_Si": 12, "O_O_bonds": 0}, "structure_from_the_learned_potentials": {"cell_angstrom": [10.5, 10.5, 29.0], "elements": "O Si O O Si O O O O O O O Si Si O O Si Si O O Si O O O O O O Si Si O Si Si O Si Si Si O Si O O O Si Si O O O O O Si Si O O Si Si O O O O O O Si O O O O Si O O O O Si O O O O Hf O O Hf O O O O O O O Hf O O O O O O Hf O O O O Hf O O O Hf Hf O O Hf Hf O O O O O O O O Hf O Hf O Hf Hf O Hf O Hf O Hf O Hf Hf O Hf O O Hf O Hf Hf O O Hf O Hf O O Sc Lu O O Lu Lu O O O Sc O Lu O O O Sc O Sc", "tags": "11101010001001110000010010011111101100010101111100010010000101001011001012222211221111222121212211221211112221111112122212222121211121212221121111111111111111111111", "positions_angstrom": [[2.472, 5.295, 10.216], [0.656, 7.933, 10.763], [10.327, 1.738, 11.003], [10.174, 3.996, 5.279], [7.023, 3.538, 12.702], [6.128, 1.006, 5.757], [5.673, 1.388, 10.286], [4.032, 7.667, 8.38], [0.287, 7.834, 7.595], [8.171, 8.088, 7.944], [5.528, 2.825, 12.615], [9.475, 1.37, 5.67], [5.433, 10.312, 6.651], [3.039, 3.956, 9.51], [9.814, 8.466, 9.961], [8.474, 0.114, 11.96], [9.619, 8.668, 8.345], [2.504, 10.096, 6.913], [2.319, 4.42, 5.657], [2.261, 8.677, 6.111], [0.765, 8.012, 6.05], [6.888, 6.803, 10.024], [1.303, 0.606, 6.54], [10.314, 9.224, 5.44], [7.702, 7.605, 12.346], [5.412, 8.695, 6.334], [7.575, 3.194, 5.581], [1.68, 5.477, 11.618], [4.692, 2.158, 11.33], [4.243, 3.442, 10.437], [6.748, 6.54, 11.628], [8.708, 1.418, 11.082], [10.112, 4.114, 9.882], [4.936, 7.294, 7.076], [4.108, 6.788, 13.206], [0.608, 3.099, 10.649], [6.409, 2.52, 7.883], [6.594, 1.3, 8.944], [6.242, 6.45, 7.523], [1.857, 2.824, 9.643], [8.523, 5.543, 8.503], [9.365, 7.44, 15.408], [10.264, 0.127, 6.324], [8.094, 1.262, 9.571], [1.125, 3.962, 11.971], [0.78, 9.01, 11.972], [5.174, 6.658, 12.013], [5.905, 8.858, 16.771], [9.132, 2.937, 5.987], [0.816, 5.0, 5.911], [6.099, 10.469, 8.134], [3.578, 1.266, 12.036], [6.217, 2.586, 6.258], [9.75, 4.507, 8.377], [0.385, 6.465, 11.418], [9.269, 3.171, 7.592], [0.504, 5.069, 7.509], [4.152, 6.164, 6.2], [0.719, 6.55, 5.347], [3.812, 9.139, 10.734], [3.755, 4.588, 6.43], [4.424, 5.923, 14.528], [2.544, 9.824, 8.505], [3.454, 4.271, 7.994], [8.648, 6.118, 14.935], [7.463, 6.754, 8.516], [7.116, 5.016, 12.082], [8.068, 2.689, 11.834], [3.888, 0.28, 6.51], [4.923, 3.544, 5.932], [3.19, 8.615, 9.386], [9.679, 10.195, 7.787], [1.26, 0.611, 19.679], [2.729, 2.447, 21.701], [0.003, 2.439, 21.896], [4.133, 7.688, 22.191], [2.761, 0.69, 23.652], [8.013, 0.69, 23.652], [0.032, 4.092, 18.249], [6.224, 1.946, 18.816], [10.497, 5.935, 21.9], [8.007, 4.189, 23.667], [1.174, 2.379, 17.918], [3.442, 9.598, 17.943], [4.938, 0.967, 16.074], [9.121, 5.587, 17.892], [9.38, 4.186, 22.191], [2.757, 4.187, 23.662], [0.322, 0.684, 23.711], [8.76, 7.982, 16.833], [2.72, 5.933, 21.704], [9.022, 2.674, 17.921], [7.97, 5.933, 21.706], [7.945, 5.87, 19.575], [7.98, 2.449, 21.706], [0.004, 9.433, 21.892], [6.118, 3.897, 16.651], [3.806, 7.625, 19.93], [1.471, 2.438, 23.283], [8.01, 7.686, 23.657], [6.516, 6.862, 18.592], [5.568, 7.693, 23.721], [4.73, 7.752, 18.087], [10.186, 0.739, 18.176], [1.395, 4.105, 19.81], [9.234, 4.185, 20.049], [4.133, 4.19, 22.191], [6.722, 2.441, 23.288], [5.25, 9.438, 21.899], [7.221, 3.417, 14.309], [0.443, 7.359, 15.957], [4.041, 5.619, 17.993], [8.959, 7.713, 19.538], [3.901, 4.156, 20.091], [6.715, 4.271, 19.633], [0.318, 7.687, 23.716], [5.186, 3.846, 18.439], [5.573, 0.69, 23.714], [9.385, 7.684, 22.188], [5.566, 4.189, 23.72], [7.506, 8.853, 18.204], [4.139, 0.691, 22.187], [2.758, 7.686, 23.658], [6.717, 5.938, 23.291], [5.254, 2.442, 21.898], [7.955, 2.462, 19.621], [5.246, 5.941, 21.905], [2.28, 9.398, 19.6], [2.728, 9.437, 21.703], [2.569, 5.796, 19.583], [0.011, 7.364, 18.045], [9.219, 0.971, 20.058], [1.47, 9.434, 23.283], [1.299, 7.55, 19.661], [7.98, 9.437, 21.704], [2.466, 2.304, 19.628], [0.316, 4.185, 23.717], [9.39, 0.686, 22.186], [6.72, 9.438, 23.285], [3.81, 0.648, 20.034], [8.368, 0.017, 17.832], [1.466, 5.933, 23.287], [3.483, 7.588, 16.459], [4.954, 0.53, 18.18], [3.28, 3.569, 15.55], [2.282, 10.213, 14.696], [3.19, 5.653, 16.033], [8.313, 4.329, 15.908], [3.804, 2.374, 18.121], [0.636, 9.337, 17.869], [2.807, 9.867, 12.401], [4.16, 9.387, 15.478], [0.088, 0.801, 16.116], [1.344, 5.733, 17.861], [9.555, 8.751, 14.435], [0.707, 9.524, 15.625], [10.481, 3.908, 16.09], [1.419, 2.452, 15.796], [1.873, 7.755, 9.784], [5.86, 9.486, 19.156], [2.637, 6.192, 12.705], [5.158, 2.83, 15.227], [3.972, 8.392, 13.566], [9.099, 8.908, 12.474]]}, "structure_after_r2SCAN": {"cell_angstrom": [10.5, 10.5, 29.0], "elements": "O Si O O Si O O O O O O O Si Si O O Si Si O O Si O O O O O O Si Si O Si Si O Si Si Si O Si O O O Si Si O O O O O Si Si O O Si Si O O O O O O Si O O O O Si O O O O Si O O O O Hf O O Hf O O O O O O O Hf O O O O O O Hf O O O O Hf O O O Hf Hf O O Hf Hf O O O O O O O O Hf O Hf O Hf Hf O Hf O Hf O Hf O Hf Hf O Hf O O Hf O Hf Hf O O Hf O Hf O O Sc Lu O O Lu Lu O O O Sc O Lu O O O Sc O Sc", "tags": "11101010001001110000010010011111101100010101111100010010000101001011001012222211221111222121212211221211112221111112122212222121211121212221121111111111111111111111", "positions_angstrom": [[2.482, 5.318, 10.238], [0.708, 7.965, 10.756], [10.367, 1.749, 10.956], [10.174, 3.996, 5.279], [7.134, 3.638, 12.577], [6.128, 1.006, 5.757], [5.702, 1.421, 10.296], [4.032, 7.667, 8.38], [0.287, 7.834, 7.595], [8.171, 8.088, 7.944], [5.622, 2.935, 12.568], [9.475, 1.37, 5.67], [5.433, 10.312, 6.651], [3.07, 3.995, 9.52], [9.833, 8.468, 9.97], [8.485, 0.206, 11.944], [9.619, 8.668, 8.345], [2.504, 10.096, 6.913], [2.319, 4.42, 5.657], [2.261, 8.677, 6.111], [0.765, 8.012, 6.05], [6.919, 6.905, 10.006], [1.303, 0.606, 6.54], [10.314, 9.224, 5.44], [7.586, 7.744, 12.359], [5.412, 8.695, 6.334], [7.575, 3.194, 5.581], [1.692, 5.502, 11.64], [4.75, 2.252, 11.313], [4.318, 3.525, 10.409], [6.73, 6.633, 11.59], [8.742, 1.458, 11.003], [10.151, 4.137, 9.875], [4.936, 7.294, 7.076], [4.147, 6.836, 13.122], [0.643, 3.123, 10.642], [6.409, 2.52, 7.883], [6.594, 1.3, 8.944], [6.242, 6.45, 7.523], [1.915, 2.842, 9.673], [8.523, 5.543, 8.503], [9.582, 7.502, 15.166], [10.264, 0.127, 6.324], [8.115, 1.229, 9.513], [1.129, 3.984, 11.981], [0.844, 9.096, 11.901], [5.133, 6.664, 11.869], [6.145, 8.92, 16.486], [9.132, 2.937, 5.987], [0.816, 5.0, 5.911], [6.099, 10.469, 8.134], [3.615, 1.402, 12.03], [6.217, 2.586, 6.258], [9.75, 4.507, 8.377], [0.416, 6.521, 11.45], [9.269, 3.171, 7.592], [0.504, 5.069, 7.509], [4.152, 6.164, 6.2], [0.719, 6.55, 5.347], [3.882, 9.202, 10.68], [3.755, 4.588, 6.43], [4.576, 6.006, 14.422], [2.544, 9.824, 8.505], [3.454, 4.271, 7.994], [8.901, 6.161, 14.708], [7.463, 6.754, 8.516], [7.187, 5.128, 12.003], [8.113, 2.797, 11.637], [3.888, 0.28, 6.51], [4.923, 3.544, 5.932], [3.218, 8.632, 9.375], [9.679, 10.195, 7.787], [1.499, 0.736, 19.433], [2.97, 2.608, 21.451], [0.245, 2.599, 21.645], [4.375, 7.849, 21.941], [3.003, 0.851, 23.402], [8.254, 0.851, 23.402], [0.294, 4.223, 17.987], [6.457, 2.099, 18.618], [10.738, 6.096, 21.65], [8.248, 4.35, 23.416], [1.405, 2.484, 17.664], [3.686, 9.765, 17.674], [5.149, 1.106, 15.869], [9.38, 5.719, 17.647], [9.622, 4.346, 21.941], [2.999, 4.348, 23.411], [0.564, 0.844, 23.46], [8.992, 8.076, 16.586], [2.962, 6.094, 21.454], [9.235, 2.843, 17.653], [8.212, 6.094, 21.455], [8.208, 6.019, 19.324], [8.221, 2.61, 21.455], [0.245, 9.594, 21.642], [6.337, 4.032, 16.447], [4.052, 7.79, 19.687], [1.712, 2.599, 23.033], [8.251, 7.847, 23.406], [6.77, 6.996, 18.362], [5.81, 7.854, 23.471], [4.985, 7.873, 17.84], [10.407, 0.866, 17.93], [1.649, 4.248, 19.544], [9.502, 4.334, 19.8], [4.375, 4.35, 21.94], [6.963, 2.602, 23.038], [5.491, 9.598, 21.649], [7.422, 3.481, 14.154], [0.667, 7.462, 15.7], [4.274, 5.753, 17.77], [9.22, 7.855, 19.289], [4.147, 4.323, 19.863], [6.974, 4.43, 19.401], [0.56, 7.847, 23.466], [5.429, 3.998, 18.233], [5.814, 0.85, 23.463], [9.626, 7.845, 21.938], [5.808, 4.35, 23.469], [7.749, 8.977, 17.934], [4.38, 0.852, 21.937], [2.999, 7.847, 23.408], [6.958, 6.099, 23.041], [5.496, 2.603, 21.648], [8.199, 2.635, 19.377], [5.488, 6.102, 21.654], [2.541, 9.54, 19.348], [2.969, 9.597, 21.452], [2.818, 5.948, 19.344], [0.256, 7.505, 17.79], [9.458, 1.135, 19.796], [1.711, 9.594, 23.033], [1.552, 7.702, 19.393], [8.221, 9.597, 21.453], [2.688, 2.435, 19.382], [0.557, 4.346, 23.467], [9.632, 0.846, 21.935], [6.961, 9.599, 23.035], [4.046, 0.793, 19.791], [8.593, 0.147, 17.574], [1.707, 6.094, 23.037], [3.654, 7.722, 16.286], [5.184, 0.706, 17.956], [3.458, 3.707, 15.398], [2.458, 10.403, 14.547], [3.273, 5.783, 15.897], [8.551, 4.38, 15.734], [4.038, 2.54, 17.899], [0.851, 9.48, 17.587], [2.856, 9.965, 12.317], [4.357, 9.515, 15.312], [0.232, 0.935, 15.863], [1.603, 5.87, 17.603], [9.707, 8.822, 14.204], [0.846, 9.655, 15.379], [10.758, 4.042, 15.842], [1.634, 2.537, 15.503], [1.917, 7.756, 9.786], [6.096, 9.621, 18.856], [2.653, 6.198, 12.737], [5.337, 2.985, 15.044], [3.99, 8.441, 13.447], [9.081, 8.95, 12.304]]}, "run_times": ["melt and quench of 2 cells with the learned potential PET-MAD, 64 runs (164 atoms): 2,068 to 5,318 s each on 4 vCPUs (AMD EPYC, Intel Xeon).", "r²SCAN relaxation, 128 runs (164 atoms): 130 to 958 s each on 16 vCPUs (AMD EPYC, Intel Xeon).", "HSE06 single point, 4 runs (164 atoms): 495 to 709 s each on 16 vCPUs (AMD EPYC)."]}